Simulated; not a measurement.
{"formula": "Bi3Te", "space_group": "Pmm2", "property": "relaxed structure and formation energy", "method": {"name": "r²SCAN+rVV10", "program": "our DFT code", "known_error": "On compounds with a large volume per atom in our tests, it missed measured formation enthalpies by 0.06 eV per atom and volumes by 1.7% on average. Its competing phases and elements may have used any of our builds. Put on one zero, their energies agreed within 0.13 meV per atom in nine of ten, but about one magnetic run in fifty ended in another state."}, "notes": ["A learned potential took the relaxation's first steps, and DFT finished it. No distortion of lower symmetry was looked for, except any that an order of spins or orbitals brings, so the crystal may be unstable against one.", "The values with spin–orbit coupling rest on a further run, with no atom moved. All the others leave it out. In our tests on six compounds, our DFT code and VASP differed by 0.01 eV per atom on average in the coupling's effect on the formation energy.", "The hull is built from a list of measured and predicted phases of these elements, in the same method. Most of those were relaxed by a learned potential and then loosely by DFT, which in a few left the potential's cell as it was.", "Without spin–orbit coupling, which lowers free atoms of Tl, Pb, Bi and Po, the cohesive energy is too high.", "The states at the Fermi level are averaged over about 0.1 eV.", "A label such as Bi1 counts that element's sites, in the structure's order.", "The formation energy is relative to rhombohedral Bi and trigonal Te.", "Our list of phases has no other structure of this formula, so none was compared."], "values": {"formation_energy_eV_per_atom": -0.025, "energy_above_hull_meV_per_atom": 93, "cohesive_energy_eV_per_atom": 2.56, "band_gap_eV": 0.0, "states_at_fermi_level_per_eV_per_atom": 0.73, "unenhanced_sommerfeld_coefficient_mJ_per_K2_per_mol_of_atoms": 1.71, "density_g_per_cm3": 9.29, "volume_Å3_per_atom": 33.72, "magnetic_order": "none", "list_of_orders": [{"order": "parallel spins (0.2 μB on Bi)", "energy_meV_per_magnetic_atom": -3.4}, {"order": "no moments", "energy_meV_per_magnetic_atom": 0}], "formation_energy_with_spin_orbit_eV_per_atom": -0.036, "band_gap_with_spin_orbit_eV": 0.0, "states_at_fermi_level_with_spin_orbit_per_eV_per_atom": null, "dimensions_of_bonding": 3, "is_polar": true, "nearest_neighbours_Å": {"Bi–Bi": 3.1, "Bi–Te": 3.23}, "neighbours": {"Bi1": "6 Bi (2 at 3.10, 2 at 3.23 and 2 at 3.37 Å) [octahedron, angles 83 to 92°]", "Bi2": "2 Bi at 3.23 Å and 4 Te (2 at 3.23 and 2 at 3.24 Å)", "Bi3": "4 Bi (2 at 3.10 and 2 at 3.37 Å) and 2 Te at 3.23 Å", "Te": "6 Bi (4 at 3.23 and 2 at 3.24 Å) [TeBi₆ octahedron]"}, "lowest_mixture_of_other_formulas": [{"formula": "Bi4Te3", "space_group": "R-3m", "share_of_atoms": 0.583, "formation_energy_eV_per_atom": -0.202, "structure_is_from": "the Materials Project"}, {"formula": "Bi", "share_of_atoms": 0.417}], "energy_above_that_mixture_meV_per_atom": 93}, "measured": ["Measured on Bi3Te (phase not stated): band gap 0 eV (a metal, no gap)."], "structure": {"cell": {"a": 4.472, "b": 6.456, "c": 4.671}, "sites": [["Bi", "1a", 0, 0, 0], ["Bi", "1b", 0, 0.5, 0.0265], ["Bi", "1c", 0.5, 0, 0.5391], ["Te", "1d", 0.5, 0.5, 0.5271]], "relaxed_in": "r²SCAN+rVV10", "before_relaxation": {"source": "a calculated one from the Alexandria database", "space_group": "Pmm2", "cell": {"a": 4.51, "b": 6.598, "c": 4.684}, "sites": [["Bi", "1a", 0, 0, 0], ["Bi", "1b", 0, 0.5, 0.0231], ["Bi", "1c", 0.5, 0, 0.5371], ["Te", "1d", 0.5, 0.5, 0.523]]}}, "notes_on_the_results": {"notes": ["Through its 4 Te, Bi2 shares edges with 4 Bi, and corners with 12 Bi (Bi–Te–Bi 89 to 180°). Through its 2 Te, Bi3 shares corners with 10 Bi (Bi–Te–Bi 89 to 178°).", "This is the lowest state found from seven collinear starts. The list's distances and energies, per magnetic atom, are from rougher runs with fewer k-points, on the structure relaxed from parallel spins. With the two compared states relaxed and with the full k-points, none of them keeps its moments. The atoms that count as magnetic here are 2/3 of the Bi.", "No value is given for the states at the Fermi level with spin–orbit coupling, since the k-mesh may be too coarse for them."]}, "run_times": {"relaxation_and_ground_state": ["The learned potential PET-MAD, first guess at the structure, which DFT may not use (4 atoms): 11 s on 4 vCPUs (AMD EPYC).", "Our DFT code, r²SCAN+rVV10 single point, 11 runs: from 10 s (4 atoms, 240 k-points, light settings) to 22 s (8 atoms, 120 k-points, spin-polarised, light settings) on 4 vCPUs (AMD EPYC), summing to 2.9 min.", "Our DFT code, r²SCAN+rVV10 relaxation (4 atoms, 280 k-points, 8 steps): 30 s on 4 vCPUs (AMD EPYC).", "Our DFT code, r²SCAN+rVV10 relaxation, 3 runs (4 atoms): from 9 s (280 k-points, spin-polarised, 2 steps) to 34 s (1,540 k-points, 9 steps) on 16 vCPUs (AMD EPYC), summing to 53 s.", "Our DFT code, r²SCAN+rVV10 single point with band energies (4 atoms, 336 k-points, bands at 284 k-points): 8 s on 16 vCPUs (AMD EPYC).", "Our DFT code, r²SCAN+rVV10 single point with density of states (4 atoms, 1,300 k-points): 13 s on 16 vCPUs (AMD EPYC).", "Our DFT code, r²SCAN+rVV10+SOC single point with density of states (4 atoms, 1,300 k-points): 30 s on 16 vCPUs (AMD EPYC).", "Together these used 42 vCPU-minutes."]}}